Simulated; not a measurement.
{"material": "amorphous Y₄₇Al₃₁Hf₂₂ oxide", "nominal_atomic_percent": {"Al": 11.88, "Hf": 8.43, "O": 61.69, "Y": 18.01}, "how_its_cells_were_made": "The learned potential PET-MAD-S 1.6 cooled 6 melts of about 100 atoms (starting temperature 4100 to 4500 K) at 90 to 99 K/ps, with its pressure corrected to DFT's, to 45% of their starting temperature, and then to 300 K in a few ps. VASP, in r²SCAN+rVV10 without spin, then relaxed each glass's atoms and volume at 0 K. Springs kept the hot anions from pairing. So fast a quench leaves more disorder than a real glass has, and the composition may really crystallise or unmix.", "cell": "Number 5 of 6. One cell's values scatter about the glass's.", "atoms_in_the_cell": {"Al": 12, "Hf": 8, "O": 61, "Y": 18}, "structure": {"method": "A learned potential's quench, last relaxed in r²SCAN+rVV10 by our DFT code.", "cubic_cell_side_angstrom": 10.763, "positions_angstrom": {"Al": [[5.06, 3.64, 7.77], [7.02, 5.24, 6.18], [3.34, 5.32, 5.56], [0.18, 8.35, 7.77], [0.96, 2.97, 0.45], [4.1, 10.5, 7.37], [9.22, 0.56, 3.94], [4.09, 8.52, 1.88], [4.53, 9.93, 4.82], [9.37, 9.29, 9.9], [6.58, 1.99, 9.57], [7.24, 3.13, 3.51]], "Hf": [[2.47, 5.54, 2.2], [0.6, 8.41, 1.65], [10.61, 5.47, 6.14], [9.09, 0.86, 0.92], [8.18, 4.04, 0.75], [9.54, 6.02, 3.11], [2.9, 7.76, 9.87], [10.25, 0.25, 6.75]], "O": [[5.83, 9.99, 7.68], [1.66, 6.74, 0.5], [8.81, 10.22, 5.41], [4.02, 4.87, 1.1], [4.64, 0.74, 5.7], [5.49, 0.94, 10.49], [7.65, 2.1, 1.7], [0.89, 9.53, 3.19], [4.05, 3.64, 9.21], [6.1, 5.09, 7.75], [7.19, 7.07, 6.39], [10.01, 2.66, 0.38], [8.74, 1.43, 7.23], [9.54, 9.4, 8.15], [3.84, 7.01, 2.78], [4.78, 6.3, 5.45], [10.46, 6.68, 7.87], [3.56, 9.49, 3.45], [6.89, 5.74, 0.92], [9.22, 7.56, 10.18], [6.42, 7.51, 9.22], [6.37, 3.52, 10.47], [9.54, 7.91, 2.16], [8.69, 4.91, 6.74], [1.11, 8.56, 9.23], [1.86, 6.23, 5.87], [1.02, 3.9, 9.71], [2.29, 1.73, 4.13], [0.49, 3.75, 6.92], [6.54, 4.17, 4.89], [3.78, 3.79, 6.48], [3.72, 9.11, 6.17], [6.22, 9.75, 4.5], [8.25, 1.63, 9.85], [5.62, 3.37, 2.75], [8.36, 4.28, 2.85], [10.6, 4.76, 4.28], [8.44, 10.37, 2.6], [10.45, 1.27, 5.09], [2.58, 9.3, 0.93], [3.22, 4.61, 3.93], [7.91, 9.86, 10.7], [4.47, 7.61, 0.27], [3.06, 0.97, 8.03], [2.13, 1.61, 0.39], [1.45, 3.8, 1.91], [6.12, 2.24, 7.86], [5.75, 9.19, 1.6], [3.67, 6.53, 8.59], [10.35, 1.27, 2.57], [9.83, 7.1, 4.97], [1.04, 6.87, 2.98], [7.49, 6.82, 3.28], [4.31, 1.2, 2.47], [3.68, 9.42, 8.96], [8.82, 4.73, 9.6], [10.56, 10.1, 0.24], [0.77, 9.27, 6.42], [9.81, 5.4, 1.19], [7.6, 1.58, 4.28], [0.45, 1.21, 8.36]], "Y": [[6.94, 0.68, 6.31], [1.82, 8.23, 4.76], [0.51, 2.82, 3.84], [4.18, 2.56, 4.38], [6.35, 0.29, 2.53], [2.2, 2.97, 8.05], [5.75, 9.57, 9.96], [8.17, 6.51, 8.41], [0.0, 5.85, 10.09], [7.62, 7.81, 1.16], [5.26, 5.57, 10.11], [9.62, 2.89, 8.54], [5.58, 5.59, 3.14], [5.13, 7.56, 7.22], [4.44, 2.68, 0.76], [1.84, 10.75, 9.63], [2.25, 0.38, 2.45], [8.0, 8.33, 4.78]]}}, "density": {"method": "The volume that VASP's r²SCAN+rVV10 gave after the learned potential's quench.", "known_error": "It was 4% from the measured density (root mean square) in 45 oxide glasses and dense films.", "g_per_cm3": 5.76}, "thermal_conductivity": {"method": "Calculated by the harmonic theory of Allen and Feldman, in r²SCAN+rVV10 without spin, by our plane-wave PAW DFT code. That relaxed the cell's atoms again at its volume, to 0.003 eV/Å, and found its force constants by perturbation theory, at 500 eV and Γ. They were interpolated to 4×4×4 wavevectors, with the long-ranged forces of the Born charges. A mode's diffusivity sums its couplings to the others by the heat flux, and we gave that sum's delta function a Gaussian's standard deviation of 1.2 meV, which is four spacings of the lower half of the modes. The modes have Bose–Einstein statistics, and the structure is frozen at every temperature. Anharmonicity, the long free paths of sound waves, any electrons' heat and a film's interfaces are left out.", "known_error": "It usually reads low, and it failed its check on films. For about 55 bulk oxide glasses at room temperature, it gave a median 0.8 of the measured value, and 0.65 to 1.1 for eight in ten. About a quarter of those were measured as diffusivities, which we multiplied by our own heat capacities. For 19 oxide and nitride films the median was 0.8 too, but that range was 0.5 to 1.6, and it predicted the changes between one laboratory's films no better than assuming none. In–Zn and In–Ga–Zn oxides read 0.45 to 0.75, and no oxide of Hf or Zr could be checked. Other temperatures are nearly unchecked, and the cold values can be much lower still, as Si₃N₄'s was at 100 K.", "cautions": ["Some of these results are doubtful; see the notes after them."], "at_300_k_w_per_m_k": 0.892, "along_x_y_and_z_at_300_k_w_per_m_k": [0.876, 0.897, 0.903], "by_temperature_w_per_m_k": {"100 K": 0.433, "150 K": 0.608, "200 K": 0.736, "250 K": 0.827, "300 K": 0.892, "400 K": 0.973, "500 K": 1.02, "600 K": 1.04}, "notes_on_the_results": {"cautions": ["In this cell, some interpolated modes away from Γ are imaginary, and are left out."]}}, "dielectric_response": {"method": "Perturbation theory in r²SCAN+rVV10 by our DFT code, on a shifted 2×2×2 mesh, with the ions' part from the harmonic modes at Γ. One soft mode can dominate that part in a cell.", "known_error": "These weren't themselves checked against measurements. In 356 oxide cells both constants were a median 2% above those of a method in VASP, whose static constant erred by about 25% against measured oxides. That one was 1.6 to 1.8 times too high for five of nine films with much La or Zr, and only 0.4 to 0.6 of the four highest measured constants, those of Nb₂O₅, SrTa₂O₆, LaLuO₃ and a bismuth borate.", "electronic_dielectric_constant": 3.75, "static_dielectric_constant": 17.6, "mean_born_charges_e": {"Al": 2.76, "Hf": 4.74, "O": -2.28, "Y": 3.78}}, "run_times": ["r²SCAN+rVV10 relaxation, perturbation theory with a field and Allen–Feldman sums in our DFT code (99 atoms): 650 s on 16 vCPUs (AMD EPYC)."]}